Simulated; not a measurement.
{"about": "The threshold displacement energy is the least kinetic energy that one atom of a crystal has to be given for a defect to be left behind. It decides which ions and electrons damage the crystal in plasma etching, ion implantation and electron microscopy, and it depends strongly on the direction of the kick.", "case": "F, bonded to 2 Al, in AlF3 (α-AlF₃ structure), kicked in one direction (random direction 1, along [0.86 0.14 −1 0.32], 29° from pointing at a bonded neighbour)", "series": ["Displacing F, bonded to 2 Al, in AlF3 (α-AlF₃ structure), as the kick's direction (indexed in hexagonal axes) changes", "Displacing an atom X, bonded to 2 A, in crystals AX3 of the α-AlF₃ structure, with the kick's direction fixed (random direction 1, along [0.86 0.14 −1 0.32], 29° from pointing at a bonded neighbour), as the crystal changes"], "method": "Born–Oppenheimer molecular dynamics in r²SCAN, in VASP (plane waves to 450 eV, the PAW files Al_GW, F_GW_new, the Γ point alone, no spin, and Gaussian smearing of 0.1 eV), in a cell of 176 atoms at the lattice constants of r²SCAN. One atom of the relaxed crystal is given the kick, and our own velocity Verlet integrator moves the atoms on VASP's forces. Friction on the half of the atoms that lie farthest from the kick stands in for the rest of the crystal. A trajectory ends once every atom is back on a site of its own element, though not necessarily its first one, or once the damage has stopped changing. What is left is then relaxed, and counts as damage if an atom is still out of place and the cell lies over 0.5 eV above the perfect one. The kick is raised in strides of 20%, or more while no atom gets far, and the first stride that leaves damage is halved. Where an atom first went over 1.8 bonds and came back, at under two thirds of the threshold, the kicks 9.5% on either side are tried too. In this direction the damage was watched three times as long as in others, since that of one kick had healed, or seemed to change, after the usual time.", "limits": "The nuclei are classical and start at rest, with no thermal or zero-point motion, which would blur the threshold. The electrons stay in their lowest state without spin, so excited states and doping play no part. The cell as a whole is neutral, though a vacancy and an interstitial in it can take opposite charges. Damage counts as lasting if it's still there at the end, however small the barrier to its healing, so much of it may not survive at room temperature. A stronger kick doesn't always leave more damage, and a narrow window of damage can be missed between the kicks that were tried, or below them.", "tests_of_the_method": "The cell's size, the friction and the rules for ending a trajectory were tested without DFT, on 180 thresholds in eight classical models of Si, diamond, SiC, GaN, CdTe, quartz and MgO, against longer runs in cells of about 4,000 atoms with no friction, and with the damage relaxed in both. Of the thresholds for any damage, 60% were the same and 86% within 20%, but 8% differed by over a factor of 1.5, and those for a vacancy and an interstitial did about as well. In the same models a search in steps of 9.5% found a lower window of damage in a tenth of the cases, a median 30% lower. The PAW files' errors at short range are from two free atoms' energy in r²SCAN, in VASP at 400 eV, less that with all electrons, in PySCF. Of 24 relaxed vacancy–interstitial pairs that were drawn at random (in Al2O3, AlN, GaAs, Ge, MgO, Si3N4, SiC, SiGe, SiO2), and run for 0.5 ps at about 250 K, 24 lasted. ", "lab_check": "In crystals of this sort these thresholds haven't been checked against measurements. In oxides, the same method's least thresholds for O came out 60% and 72% under two measured ones.", "crystal_in_r²SCAN": {"name": "AlF3 (α-AlF₃ structure)", "axes_in_which_directions_are_indexed_Å": {"a": [4.844, 0.0, 0.0], "b": [-2.422, 4.195, 0.0], "c": [0.0, 0.0, 12.475]}, "volume_per_atom_Å³": 10.56, "masses_Da": {"Al": 26.98, "F": 19.0}, "shortest_distance_between_the_supercell's_images_Å": 12.9, "the_struck_atom's_bonds_Å": {"Al": [1.8, 1.8]}, "the_struck_atom's_Bader_charge": -0.86, "mean_Bader_charges": {"Al": 2.58, "F": -0.86}}, "direction": {"name": "random direction 1, along [0.86 0.14 −1 0.32], 29° from pointing at a bonded neighbour", "unit_vector": [0.706, 0.545, 0.453], "atoms_near_its_line": [{"element": "Al", "ahead_Å": 1.55, "aside_Å": 0.92}, {"element": "F", "ahead_Å": 2.12, "aside_Å": 1.4}, {"element": "F", "ahead_Å": 2.26, "aside_Å": 1.17}, {"element": "F", "ahead_Å": 4.26, "aside_Å": 1.5}]}, "threshold_displacement_energy_in_r²SCAN": {"for_any_lasting_damage": {"eV": 41.0, "between_eV": [39.1, 42.8]}, "for_a_vacancy_and_an_interstitial": {"eV": 41.0, "between_eV": [39.1, 42.8]}, "about": "Each is the middle of the two kicks that it lies between. The second needs an empty site: one that is left over when as many sites as possible are each given an atom of their own, within 0.8 of their shortest bond, or 0.65 for an atom of another element that has a nearer site. In this open network, an atom with up to four neighbours also fills its first site while it keeps half of them, and has no bond to its own element. And a left-over site with up to four neighbours counts as empty only if the changes in all the atoms' coordination numbers, taken without sign and with 2 more for each bond between anions, add up to more than its own number of neighbours. Otherwise the network is taken to have only switched bonds. The second is usually sought up to three times the first, or 153 eV. The first also counts switched bonds and swapped atoms, if they cost over 0.5 eV. Either counts damage among any of the crystal's elements, and not only the struck one."}, "kicks_tried_in_r²SCAN": [{"kick_eV": 11.9, "outcome": "no damage: the crystal healed", "farthest_move_of_the_struck_atom_Å": 1.41, "most_kinetic_energy_of_another_atom_eV": 2.8, "fs": 99, "steps": 40, "drift_in_energy_as_percent_of_the_kick": 1.0}, {"kick_eV": 14.3, "outcome": "no damage: the crystal healed", "farthest_move_of_the_struck_atom_Å": 1.61, "most_kinetic_energy_of_another_atom_eV": 3.4, "fs": 113, "steps": 47, "drift_in_energy_as_percent_of_the_kick": 0.9}, {"kick_eV": 17.2, "outcome": "no damage: the crystal healed", "farthest_move_of_the_struck_atom_Å": 1.93, "most_kinetic_energy_of_another_atom_eV": 4.0, "fs": 141, "steps": 58, "drift_in_energy_as_percent_of_the_kick": 0.0}, {"kick_eV": 20.6, "outcome": "no damage: the crystal healed", "farthest_move_of_the_struck_atom_Å": 2.54, "most_kinetic_energy_of_another_atom_eV": 4.7, "fs": 173, "steps": 69, "drift_in_energy_as_percent_of_the_kick": 0.1}, {"kick_eV": 24.8, "outcome": "no damage: the crystal healed, after 2 F atoms had changed places", "farthest_move_of_the_struck_atom_Å": 3.84, "most_kinetic_energy_of_another_atom_eV": 5.5, "fs": 395, "steps": 129, "drift_in_energy_as_percent_of_the_kick": -0.2}, {"kick_eV": 29.7, "outcome": "no damage: the crystal healed, after 4 F atoms had changed places", "farthest_move_of_the_struck_atom_Å": 5.11, "most_kinetic_energy_of_another_atom_eV": 6.3, "fs": 552, "steps": 176, "drift_in_energy_as_percent_of_the_kick": -0.5}, {"kick_eV": 35.7, "outcome": "no damage: the crystal healed, after 2 F atoms had changed places", "farthest_move_of_the_struck_atom_Å": 4.85, "most_kinetic_energy_of_another_atom_eV": 7.2, "fs": 600, "steps": 194, "drift_in_energy_as_percent_of_the_kick": -0.7}, {"kick_eV": 39.1, "outcome": "no damage: the crystal healed, after 4 F atoms had changed places", "farthest_move_of_the_struck_atom_Å": 4.94, "most_kinetic_energy_of_another_atom_eV": 7.6, "fs": 470, "steps": 165, "drift_in_energy_as_percent_of_the_kick": -0.4}, {"kick_eV": 42.8, "outcome": "damage (empty sites: 1 F; atoms between sites or sharing one: 1 F)", "farthest_move_of_the_struck_atom_Å": 5.07, "most_kinetic_energy_of_another_atom_eV": 8.4, "stored_energy_eV": 5.52, "fs": 745, "steps": 235, "drift_in_energy_as_percent_of_the_kick": -1.0}], "course_of_the_weakest_damaging_kick_in_r²SCAN": {"kick_eV": 42.8, "columns": ["fs", "the struck atom's distance from its site, Å", "its kinetic energy, eV", "the cell's potential energy, eV"], "rows": [[2.7, 0.55, 38.63, 4.06], [4.34, 0.86, 30.15, 11.63], [6.11, 1.14, 23.07, 14.63], [8.87, 1.5, 18.99, 13.21], [13.68, 2.01, 15.48, 14.6], [19.94, 2.66, 14.48, 15.19], [30.51, 3.68, 6.07, 23.55], [45.4, 4.21, 1.09, 24.53], [68.01, 4.7, 0.53, 27.28], [103.73, 5.07, 0.15, 24.52], [151.5, 5.02, 0.29, 21.43], [228.38, 4.48, 0.05, 16.88], [340.98, 4.73, 0.12, 12.85], [512.47, 4.69, 0.06, 10.45]], "highest_potential_energy": {"eV": 27.3, "as_percent_of_the_kick": 64, "fs": 70.4, "the_struck_atom's_distance_from_its_site_Å": 4.74}, "most_kinetic_energy_of_another_atom": {"element": "F", "eV": 8.43, "fs": 38.1}, "closest_approaches_Å": {"Al–Al": 2.71, "Al–F": 1.18, "F–F": 1.49}, "error_of_the_PAW_files_for_two_free_atoms_that_close_as_percent_of_the_kick": {"Al–F": -0.6, "F–F": 0.3}}, "what_it_leaves_in_r²SCAN": {"kick_eV": 42.8, "the_struck_atom_ends": "on another site of its own element, 4.7 Å from its start", "empty_sites": [{"element": "F", "from_the_struck_atom's_site_Å": 0.0}], "atoms_out_of_place": 1, "those_atoms": [{"atom": "another F (number 107)", "moved_Å": 1.35, "nearest_site": "F", "from_that_site_Å": 1.35, "from_the_nearest_empty_site_or_its_periodic_image_Å": 7.44, "neighbours_Å": [["Al", 1.88], ["Al", 1.9]]}], "atoms_that_took_a_like_atom's_site": 2, "stored_energy_eV": 5.52, "stored_as_percent_of_the_kick": 13}, "energies_by_method": {"about": "Single points in VASP, without spin, on the r²SCAN structures from the kick of 42.8 eV, each less the perfect cell's energy in the same method. They show how far the methods agree on the energies behind the threshold, and aren't thresholds themselves.", "potential_energy_of_its_highest_frame": {"r²SCAN": {"eV": 27.3}, "PBEsol": {"eV": 25.75, "percent_over_r²SCAN": -5.7}, "RPBE": {"eV": 26.57, "percent_over_r²SCAN": -2.7}, "HSE06": {"eV": 27.6, "percent_over_r²SCAN": 1.1}, "with_other_settings": {"r²SCAN on four k-points": {"eV": 27.3, "percent_over_r²SCAN": 0.0}, "r²SCAN at 900 eV, with the PAW files Al_GW, F_h_GW": {"eV": 27.32, "percent_over_r²SCAN": 0.1}}, "the_methods_agree_on_its_sign": true}, "energy_stored_in_the_relaxed_damage": {"r²SCAN": {"eV": 5.52}, "PBEsol": {"eV": 5.27, "percent_over_r²SCAN": -4.6}, "RPBE": {"eV": 5.56, "percent_over_r²SCAN": 0.7}, "HSE06": {"eV": 5.58, "percent_over_r²SCAN": 1.0}, "with_other_settings": {"r²SCAN on four k-points": {"eV": 5.53, "percent_over_r²SCAN": 0.0}, "r²SCAN at 900 eV, with the PAW files Al_GW, F_h_GW": {"eV": 5.55, "percent_over_r²SCAN": 0.5}}, "the_methods_agree_on_its_sign": true}, "spin": "In r²SCAN, a start from parallel moments on the atoms around the damage finds no lower state with spin."}, "projectiles_from_r²SCAN's_threshold_for_any_damage": {"about": "The least energy with which each could hand a free atom of this element 41.0 eV, in one head-on collision. These aren't a real ion's thresholds: it loses energy on its way in and pushes on several atoms at once, but in a compound can hand on more by way of another element's atom.", "ions_eV": {"H": 214.0, "He": 71.3, "B": 44.3, "F": 41.0, "Ar": 46.9, "As": 63.5, "Xe": 92.8}, "electron_keV": 279.0}, "structures": {"about": "Lengths are in Å, positions are Cartesian, and atoms are counted from 0.", "primitive_cell": {"symbols": ["Al", "Al", "F", "F", "F", "F", "F", "F"], "cell": [[2.422, 1.3984, 4.1584], [-2.422, 1.3984, 4.1584], [0.0, -2.7967, 4.1584]], "positions": [[0.0, 0.0, 6.2376], [0.0, 0.0, 0.0], [-0.4481, -1.3984, 5.198], [1.435, 0.3111, 5.198], [-0.987, 1.0872, 5.198], [0.4481, 1.3984, 7.2772], [-1.435, -0.3111, 7.2772], [0.987, -1.0872, 7.2772]]}, "struck_atom_of_the_primitive_cell": 2, "supercell_in_primitive_vectors": [[0, 3, -2], [-2, 0, 3], [2, 1, 0]], "struck_atom_of_the_supercell": {"number": 2, "starts_at": [-5.292, -4.195, 9.356]}, "supercell_after_the_kick_of_42.8_eV": {"symbols": ["Al", "Al", "F", "F", "F", "F", "F", "F", "Al", "Al", "F", "F", "F", "F", "F", "F", "Al", "Al", "F", "F", "F", "F", "F", "F", "Al", "Al", "F", "F", "F", "F", "F", "F", "Al", "Al", "F", "F", "F", "F", "F", "F", "Al", "Al", "F", "F", "F", "F", "F", "F", "Al", "Al", "F", "F", "F", "F", "F", "F", "Al", "Al", "F", "F", "F", "F", "F", "F", "Al", "Al", "F", "F", "F", "F", "F", "F", "Al", "Al", "F", "F", "F", "F", "F", "F", "Al", "Al", "F", "F", "F", "F", "F", "F", "Al", "Al", "F", "F", "F", "F", "F", "F", "Al", "Al", "F", "F", "F", "F", "F", "F", "Al", "Al", "F", "F", "F", "F", "F", "F", "Al", "Al", "F", "F", "F", "F", "F", "F", "Al", "Al", "F", "F", "F", "F", "F", "F", "Al", "Al", "F", "F", "F", "F", "F", "F", "Al", "Al", "F", "F", "F", "F", "F", "F", "Al", "Al", "F", "F", "F", "F", "F", "F", "Al", "Al", "F", "F", "F", "F", "F", "F", "Al", "Al", "F", "F", "F", "F", "F", "F", "Al", "Al", "F", "F", "F", "F", "F", "F"], "cell": [[-7.2661, 9.7886, 4.1584], [-4.8441, -11.1869, 4.1584], [2.422, 4.1951, 12.4751]], "positions": [[-4.76, -2.59, 10.55], [-4.85, -2.78, 4.18], [-0.55, -4.25, 9.37], [-3.46, -2.52, 9.36], [-5.8, -1.82, 9.35], [-4.31, -1.28, 11.54], [-6.24, -3.17, 11.32], [-3.91, -3.89, 11.37], [-4.85, -5.59, 14.53], [-4.76, -5.8, 8.16], [-5.32, -6.96, 13.48], [-3.42, -5.22, 13.5], [-5.82, -4.49, 13.49], [-4.39, -4.21, 15.59], [-6.28, -5.89, 15.58], [-3.86, -6.7, 15.55], [-7.3, -1.42, 14.58], [-7.28, -1.4, 8.31], [-7.65, -2.77, 13.41], [-5.84, -1.04, 13.55], [-8.26, -0.3, 13.52], [-6.85, -0.01, 15.62], [-8.7, -1.85, 15.51], [-6.26, -2.49, 15.59], [-9.69, 2.77, 14.56], [-9.7, 2.79, 8.3], [-10.17, 1.41, 13.48], [-8.28, 3.08, 13.51], [-10.72, 3.91, 13.51], [-9.29, 4.15, 15.61], [-11.15, 2.48, 15.56], [-8.71, 1.68, 15.6], [-9.69, -0.01, 18.65], [-9.69, -0.03, 12.48], [-9.96, -1.1, 17.31], [-8.18, 0.43, 17.76], [-10.7, 1.18, 17.71], [-9.29, 1.34, 19.77], [-11.13, -0.47, 19.64], [-8.68, -1.1, 19.69], [0.01, -0.01, 6.27], [-0.01, -0.04, -0.04], [-0.45, -1.4, 5.21], [1.44, 0.31, 5.22], [-0.97, 1.07, 5.2], [0.42, 1.41, 7.28], [-1.46, -0.3, 7.28], [0.94, -1.1, 7.33], [-2.43, 1.41, 10.42], [-2.4, 1.39, 4.16], [-2.88, -0.04, 9.41], [-1.01, 1.72, 9.36], [-3.42, 2.47, 9.35], [-1.97, 2.82, 11.43], [-3.88, 1.16, 11.48], [-1.48, 0.34, 11.48], [-2.45, -1.38, 14.59], [-2.39, -1.4, 8.33], [-2.85, -2.73, 13.45], [-1.02, -0.92, 13.7], [-3.45, -0.23, 13.61], [-2.03, -0.02, 15.71], [-3.87, -1.73, 15.6], [-1.46, -2.51, 15.61], [-2.41, -4.31, 18.64], [-2.39, -4.18, 12.43], [-2.91, -5.64, 17.62], [-0.98, -3.96, 17.61], [-3.39, -3.14, 17.67], [-1.87, -2.92, 19.66], [-3.81, -4.52, 19.74], [-1.44, -5.37, 19.72], [-4.84, 5.6, 10.39], [-4.86, 5.59, 4.13], [-5.26, 4.2, 9.31], [-3.4, 5.88, 9.32], [-5.83, 6.68, 9.33], [-4.35, 7.0, 11.34], [-6.34, 5.15, 11.29], [-3.86, 4.5, 11.44], [-4.84, 2.85, 14.58], [-4.85, 2.8, 8.31], [-5.35, 1.46, 13.56], [-3.41, 3.11, 13.52], [-5.84, 3.91, 13.52], [-4.36, 4.21, 15.61], [-6.28, 2.52, 15.6], [-3.87, 1.74, 15.62], [-4.85, 0.01, 18.71], [-4.86, 0.1, 12.57], [-5.24, -1.42, 17.72], [-3.4, 0.32, 17.73], [-5.79, 1.11, 17.66], [-4.39, 1.39, 19.77], [-6.25, -0.31, 19.76], [-3.8, -1.04, 19.84], [-4.86, -2.79, 22.86], [-4.85, -2.82, 16.64], [-5.23, -4.17, 21.8], [-3.38, -2.36, 21.83], [-5.83, -1.71, 21.82], [-4.39, -1.39, 23.88], [-6.28, -3.13, 23.88], [-3.86, -3.87, 23.88], [-7.06, 7.06, 14.47], [-7.27, 6.99, 8.32], [-5.91, 6.73, 13.02], [-5.69, 8.34, 14.37], [-8.22, 8.09, 13.5], [-7.21, 8.19, 15.94], [-8.75, 6.56, 15.46], [-6.21, 5.91, 15.54], [-7.26, 4.21, 18.69], [-7.28, 4.22, 12.49], [-7.7, 2.84, 17.65], [-5.82, 4.52, 17.67], [-8.25, 5.31, 17.66], [-6.81, 5.6, 19.73], [-8.7, 3.85, 19.72], [-6.27, 3.12, 19.75], [-7.28, 1.39, 22.86], [-7.26, 1.42, 16.63], [-7.72, 0.0, 21.81], [-5.83, 1.71, 21.83], [-8.25, 2.48, 21.81], [-6.81, 2.77, 23.92], [-8.71, 1.09, 23.9], [-6.27, 0.3, 23.88], [0.0, 2.8, 14.55], [-0.01, 2.8, 8.32], [-0.41, 1.45, 13.46], [1.44, 3.11, 13.52], [-0.98, 3.9, 13.52], [0.46, 4.19, 15.6], [-1.43, 2.46, 15.59], [0.98, 1.71, 15.59], [0.01, 0.0, 18.72], [-0.03, -0.02, 12.5], [-0.48, -1.42, 17.7], [1.42, 0.31, 17.67], [-1.0, 1.09, 17.72], [0.43, 1.38, 19.78], [-1.46, -0.31, 19.82], [0.94, -1.12, 19.75], [-2.41, 6.99, 14.55], [-2.43, 6.98, 8.3], [-2.86, 5.58, 13.54], [-0.96, 7.28, 13.52], [-3.39, 8.03, 13.49], [-1.95, 8.4, 15.58], [-3.8, 6.68, 15.64], [-1.4, 5.91, 15.6], [-2.41, 4.2, 18.73], [-2.42, 4.21, 12.47], [-2.86, 2.81, 17.69], [-0.98, 4.52, 17.69], [-3.41, 5.28, 17.71], [-1.97, 5.59, 19.77], [-3.83, 3.87, 19.78], [-1.42, 3.1, 19.78], [-4.85, 8.4, 18.7], [-4.96, 8.29, 12.62], [-5.29, 7.0, 17.68], [-3.41, 8.71, 17.66], [-5.83, 9.49, 17.67], [-4.4, 9.79, 19.75], [-6.29, 8.09, 19.76], [-3.86, 7.3, 19.74], [-4.85, 5.59, 22.89], [-4.83, 5.61, 16.64], [-5.25, 4.17, 21.86], [-3.42, 5.92, 21.85], [-5.85, 6.66, 21.83], [-4.44, 6.95, 23.95], [-6.3, 5.24, 23.89], [-3.84, 4.5, 23.93]]}}, "run_times": ["r²SCAN relaxation of the crystal's own cell in VASP (8 atoms): 369 s on 16 vCPUs (Intel Xeon).", "r²SCAN relaxation in VASP (176 atoms): 437 s on 32 vCPUs (Intel Xeon).", "a leg of a r²SCAN trajectory in VASP, 26 runs (176 atoms): 650 to 3,713 s each on 32 vCPUs (AMD EPYC, Intel Xeon).", "r²SCAN relaxation after a trajectory, in VASP (176 atoms): 1,098 s on 32 vCPUs (Intel Xeon).", "single points in VASP (r²SCAN, PBEsol, RPBE), 3 runs (176 atoms): 272 to 558 s each on 32 vCPUs (AMD EPYC, Intel Xeon).", "single point in VASP (r²SCAN), 7 runs (176 atoms): 120 to 1,268 s each on 32 vCPUs (AMD EPYC, Intel Xeon).", "single points in VASP (r²SCAN, HSE06), 3 runs (176 atoms): 671 to 1,565 s each on 32 vCPUs (AMD EPYC, Intel Xeon).", "r²SCAN single point in VASP, with Bader's charges by critic2 (176 atoms): 209 s on 32 vCPUs (AMD EPYC)."]}